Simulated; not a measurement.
{"formula": "Hg2SiO4", "space_group": "Fddd", "property": "Bader charges", "method": {"name": "r²SCAN+rVV10, with Bader's analysis of the density", "program": "our DFT code", "known_error": "In our tests on over 100 crystals, our DFT code's and VASP's mean charges of an element differed by 0.01 e in the median, and by about 0.3 e at most, in perchlorates, where our DFT code's match a calculation with all the electrons."}, "notes": ["A Bader charge is not an oxidation state: in a salt it's usually smaller, and in an alloy it also counts how the atoms share the space.", "Our own script averages the atoms' charges, and gives any maximum of the density on a bond between two like atoms of a non-metal or metalloid to those atoms.", "The values leave out spin–orbit coupling.", "The remaining notes are on the crystal's structure and ground state.", "The gap in r²SCAN+rVV10 is typically 20 to 30% too narrow, by our tests."], "values": {"mean_charges_e": {"Hg": 1.12, "Si": 3.3, "O": -1.39}, "mean_basin_volumes_Å3": {"Hg": 19.2, "Si": 2.9, "O": 13.8}}, "structure": {"origin_choice": 2, "cell": {"a": 6.513, "b": 10.527, "c": 11.255}, "sites": [["Hg", "16f", 0.125, 0.4463, 0.125], ["Si", "8a", 0.125, 0.125, 0.125], ["O", "32h", 0.0141, 0.2788, 0.4559]], "relaxed_in": "r²SCAN+rVV10", "starting_structure": "a calculated one from the Materials Project"}, "ground_state": {"method": "r²SCAN+rVV10", "program": "our DFT code", "energy_above_hull_meV_per_atom": 11, "magnetic_order": "none"}, "run_times": {"this_property": ["Our DFT code, r²SCAN+rVV10 single point with Bader charges (14 atoms, 6×6×6 k-mesh): 18 s on 4 vCPUs (AMD EPYC)."]}}